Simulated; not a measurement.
{"formula": "Ba4GaNb3O12", "space_group": "Im-3m", "property": "Bader charges", "method": {"name": "r²SCAN, with Bader's analysis of the density", "program": "our DFT code", "known_error": "In our tests on over 100 crystals, our DFT code's and VASP's mean charges of an element differed by 0.01 e in the median, and by about 0.3 e at most, in perchlorates, where our DFT code's match a calculation with all the electrons."}, "notes": ["A Bader charge is not an oxidation state: in a salt it's usually smaller, and in an alloy it also counts how the atoms share the space.", "Our own script averages the atoms' charges, and gives any maximum of the density on a bond between two like atoms of a non-metal or metalloid to those atoms.", "Electrons between the atoms, as in an electride, count as an atom's unless the density has a maximum there.", "The remaining notes are on the crystal's structure and ground state.", "Without a U, r²SCAN can turn an insulating oxide or halide with moments into a metal.", "r²SCAN can give a metal moments that are too large, or that the real one lacks, and can choose the wrong order."], "caution": "The crystal's structure or ground state is in some doubt; see the notes after the results.", "structure": {"cell": {"a": 8.148}, "sites": [["Ba", "8c", 0.25, 0.25, 0.25], ["Ga", "2a", 0, 0, 0], ["Nb", "6b", 0, 0.5, 0.5], ["O", "12d", 0.25, 0, 0.5], ["O", "12e", 0.2509, 0, 0]], "relaxed_in": "r²SCAN", "starting_structure": "a calculated one from the Alexandria database"}, "values": {"mean_charges_e": {"Ba": 1.58, "Ga": 1.99, "Nb": 2.58, "O": -1.34}, "mean_basin_volumes_Å3": {"Ba": 21.0, "Ga": 7.4, "Nb": 9.6, "O": 12.5}}, "ground_state": {"method": "r²SCAN", "program": "our DFT code", "energy_above_hull_meV_per_atom": 52, "magnetic_order": "ferromagnetic"}, "notes_on_the_results": {"notes": ["The remaining notes are on the crystal's structure and ground state.", "The Nb ions lie on a symmetry axis and, by a rough count from the net moment, may have their d level partly filled, and no run started from a Jahn–Teller distortion that alternates from ion to ion. So r²SCAN could have missed a gap that needs such a distortion, or an order of the orbitals or charges.", "The ground state's Fermi level lies about 0.7 eV above a gap of about 2.6 eV, with 2 electrons between them for every 20 atoms."]}, "run_times": {"this_property": ["Our DFT code, r²SCAN single point with Bader charges (20 atoms, 8×8×8 k-mesh, spin-polarised): 21 s on 16 vCPUs (AMD EPYC)."]}}